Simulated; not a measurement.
{"property": "hyperfine couplings of a paramagnetic defect, as ESR and ENDOR would see them", "host": "rutile GeO₂", "formula": "GeO2", "defect": "Si on a site of Ge next to a vacancy of O", "symbol": "Si_Ge–v_O", "charge": 1, "spin_S": "1/2", "method": "Every coupling is calculated by DFT, and not measured, in the plane-wave PAW program VASP 6.6.1 (a patched build), with the tensors as in Szász, Hornos, Marsman and Gali (Phys. Rev. B 88, 075202). Each is under its method's name: the screened hybrid HSE06; DD-PBE0, an unscreened hybrid with a share of 1/ε∞ = 0.249 of exact exchange (with ε∞ from r²SCAN in our DFT code); the meta-GGA r²SCAN; or the GGA PBEsol. With less exact exchange a trapped carrier tends to spread further. The cell has 144 sites, on r²SCAN's lattice from our DFT code, with one mean-value k-point, a cutoff of 400 eV and the PAW files Ge_d_GW, O and Si_GW. The starting structure and the spin came from an earlier search over sites, shapes and spins, in r²SCAN and HSE06 in our DFT code. HSE06 relaxed it at that spin, aiming at forces under 0.05 eV/Å. Each method was then made self-consistent at that one structure and spin, from HSE06's orbitals. To show the one k-point's error, which is probably smaller in the hybrids, PBEsol was also run on a 2×2×2 Monkhorst–Pack mesh. The contact term includes VASP's perturbative term for the core's polarisation at O, which VASP finds with a GGA's potential in every method. It leaves out the frozen core's polarisation at Ge and Si. The calculation is scalar-relativistic, with no spin–orbit coupling, and so has no g shift and no orbital term. It has no vibrations either. Nuclear spins, moments and abundances are from EasySpin's table, after Stone (IAEA INDC(NDS)-0658 and 0650).", "lab_check": "For nuclei other than transition-metal guests' own, the method passed its check against 73 measured couplings of 45 centres: HSE06's median error in a coupling's size was 7%, with 65 within 30%. DD-PBE0's was 7%, r²SCAN's 10% and PBEsol's 19%. HSE06's median error in 16 measured quadrupole couplings' sizes was 8%, and 58 of 71 centres had the point group of their source's model. Signs weren't checked, and many of the measured values were read from abstracts or from others' tables. Another 8 measured centres have no finished calculation.", "known_error": "In tests in HSE06 on a few centres, the largest coupling of the atom with the most spin changed by up to 7% in a cell twice as large (5 centres, in SiC, AlN, Si₃N₄ and HfO₂), by up to 3% with a higher cutoff and finer grids (9 centres), and by under 1% when relaxed further (10). In the first two of those tests, weaker couplings changed by up to 11% and 6%. All of those were at the Γ point. For five more centres in smaller cells of InGaZnO₄, In₂O₃ and ZnO, three of them at a mean-value point, the higher cutoff and finer grids changed none by over 4%. In narrower gaps the spin reaches further, and the errors are larger: for Se⁺ in Si, in PBEsol, 512 sites on a mesh changed the nearest Si's coupling by about 20%, and a weaker one by over a factor of two. Each PAW file was tested on a few small radicals or free ions, against all-electron X2C in PySCF in the same functional, with the coupling's operator by our own code. Each isotope below has VASP's error in a for the worst test with s-like spin, and for the worst with pure p or d spin, whose a comes from polarisation alone, where there was such a test. Those errors are percentages of the all-electron HSE06 value, and a positive one lies on the side away from zero. With p or d spin, much of r²SCAN's and PBEsol's difference from HSE06 in a is this error in the core's treatment, so b and the atoms' spins compare the functionals more fairly. The field gradients weren't tested in that way. Quadrupole couplings of B, Zn, Ga, Ge and In may be somewhat off. Searching 61 defects again, with three times the random moves, found a lower state at 7 of their 183 stable charges (4%).", "definitions": "Couplings are for H = S·A·I, with the state's whole spin S, and include the sign of the isotope's magnetic moment. The isotropic part a is the contact term. The axial part b is half of the dipolar principal value of largest size, so an axial tensor has a + 2b along its axis and a − b across it. At g = 2, 28.0 MHz splits a line by 1 mT. Vzz is the electric field gradient's principal value of largest size, and η is |Vxx − Vyy|/|Vzz|. In the methods other than HSE06, b and Vzz are from the principal values whose axes lie nearest to HSE06's. An atom's spin is the net spin, in electrons, of all the space that is nearer to it than to any other atom, so a vacancy's is shared among its neighbours. The parts by angular momentum are those within its PAW sphere, which misses much of a diffuse orbital and can take in some of a neighbour's. Places are in Å from the defect's middle. They and the axes are in the Cartesian frame of the primitive cell below. A small v is a vacancy.", "notes": ["In the search this charge was never the lowest, at any Fermi level in the gap, so it would be seen only out of equilibrium, as after light or irradiation."], "structure_in_HSE06": {"in_words": "One Si lies on a 6-fold site of Ge, with 5 O at 1.67 to 1.76 Å. A 3-fold site of O is empty, 2.19 Å from the Si.", "atoms_as_element_x_y_z_spin": ["Si 0.77 0.77 0.00 0.03", "O 1.95 1.95 0.00 0.00", "O -0.26 1.37 -1.30 0.01", "O -0.26 1.37 1.30 0.01", "O 1.37 -0.26 1.30 0.01", "O 1.37 -0.26 -1.30 0.01", "Ge -1.68 -1.68 1.47 0.24", "Ge -1.68 -1.68 -1.47 0.24", "O -2.49 -2.49 0.00 0.11"]}, "spin_on_all_atoms_by_element": {"HSE06": {"Ge": 0.53, "O": 0.45, "Si": 0.03}, "DD-PBE0": {"Ge": 0.52, "O": 0.45, "Si": 0.03}, "r²SCAN": {"Ge": 0.52, "O": 0.46, "Si": 0.03}, "PBEsol": {"Ge": 0.48, "O": 0.49, "Si": 0.03}, "PBEsol on the mesh": {"Ge": 0.49, "O": 0.49, "Si": 0.03}}, "isotopes": {"²⁹Si": {"I": "1/2", "γ/2π_MHz/T": -8.465, "natural_abundance_percent": 4.6832, "tests_on_radicals": {"with s-like spin": {"all_electron_a_in_HSE06_MHz": -416, "VASP's_error_percent": {"HSE06": 1, "r²SCAN": -5, "PBEsol": 2}}, "with pure p spin": {"all_electron_a_in_HSE06_MHz": -145, "VASP's_error_percent": {"HSE06": 3, "r²SCAN": -15, "PBEsol": 8}}, "VASP's_error_in_b_in_HSE06_percent": -1}}, "⁷³Ge": {"I": "9/2", "γ/2π_MHz/T": -1.49, "Q_barn": -0.19, "natural_abundance_percent": 7.73, "tests_on_radicals": {"with s-like spin": {"all_electron_a_in_HSE06_MHz": -209, "VASP's_error_percent": {"HSE06": -3, "r²SCAN": -4, "PBEsol": 0}}, "with pure p spin": {"all_electron_a_in_HSE06_MHz": -60.2, "VASP's_error_percent": {"HSE06": -12, "r²SCAN": -18, "PBEsol": 1}}, "VASP's_error_in_b_in_HSE06_percent": -1}}, "¹⁷O": {"I": "5/2", "γ/2π_MHz/T": -5.774, "Q_barn": -0.0256, "natural_abundance_percent": 0.038, "tests_on_radicals": {"with s-like spin": {"all_electron_a_in_HSE06_MHz": -275, "VASP's_error_percent": {"HSE06": 3, "r²SCAN": 15, "PBEsol": 6}}, "with pure p spin": {"all_electron_a_in_HSE06_MHz": -58.8, "VASP's_error_percent": {"HSE06": 5, "r²SCAN": 69, "PBEsol": 19}}, "VASP's_error_in_b_in_HSE06_percent": 2}}}, "about_the_shells": "No symmetry was imposed on the runs. The approximate point group has those of the crystal's operations that keep the nearby atoms within 0.07 Å (0.2 Å in a flexible network, if its bonds match), and the main spins and their couplings within 15%, in HSE06 or on a mesh if one was run. Spins and tensors are averaged over it, since the supercell and its k-point often have less symmetry than the defect. Where they split like nuclei by more than that, the group found is too low. A shell is the nuclei of one element that lie about as far from the defect's middle and whose principal values match within about 5% of the largest, by symmetry or by chance. Its values are their mean, and its place, neighbours and axis are those of one of them. Only the defect's own atoms, those with the most spin and the most strongly coupled are given, and none that lies nearly as close to the defect's image in the next cell. The values are for one frozen structure, whose spin can be gathered on fewer atoms than ESR finds. A real centre that hops or tunnels between like distortions shows their average, and one on another of the host's sites may differ.", "approximate_point_group": "C2v", "shells": [{"nucleus": "²⁹Si", "count": 1, "role": "the defect's own", "place_Å": "0.77 0.77 0.00", "from_the_nearest_atom_with_the_most_spin_Å": 3.76, "neighbours": "5 O at 1.67 to 1.76 Å", "spin_on_each_atom": {"HSE06": 0.03, "DD-PBE0": 0.03, "r²SCAN": 0.026, "PBEsol": 0.028, "PBEsol on the mesh": 0.027}, "spin_in_its_sphere_in_HSE06": {"p": 0.001, "d": 0.001}, "isotropic_a_MHz": {"HSE06": -3.42, "DD-PBE0": -3.25, "r²SCAN": -5.59, "PBEsol": -8.07, "PBEsol on the mesh": -6.9}, "axial_b_MHz": {"HSE06": -1.03, "DD-PBE0": -1.02, "r²SCAN": -0.92, "PBEsol": -1.04, "PBEsol on the mesh": -1.01}, "principal_values_in_HSE06_MHz": [-5.48, -2.45, -2.33], "axis_of_b_in_HSE06": "0.71 0.71 0.00"}, {"nucleus": "⁷³Ge", "count": 2, "role": "the one with the most spin in HSE06", "place_Å": "-1.68 -1.68 1.47", "neighbours": "5 O at 1.83 to 1.90 Å", "spin_on_each_atom": {"HSE06": 0.235, "DD-PBE0": 0.234, "r²SCAN": 0.227, "PBEsol": 0.202, "PBEsol on the mesh": 0.203}, "spin_in_its_sphere_in_HSE06": {"s": 0.06, "p": 0.052, "d": 0.013}, "isotropic_a_MHz": {"HSE06": -212, "DD-PBE0": -212, "r²SCAN": -215, "PBEsol": -206, "PBEsol on the mesh": -208}, "axial_b_MHz": {"HSE06": -7.13, "DD-PBE0": -7.14, "r²SCAN": -7.0, "PBEsol": -5.87, "PBEsol on the mesh": -5.91}, "principal_values_in_HSE06_MHz": [-227, -205, -205], "axis_of_b_in_HSE06": "-0.49 -0.49 0.72", "quadrupole_coupling_eQVzz/h_MHz": {"HSE06": 18.3, "DD-PBE0": 18.4, "r²SCAN": 16.3, "PBEsol": 16.2, "PBEsol on the mesh": 16.4}, "η_in_HSE06": 0.4}, {"nucleus": "¹⁷O", "count": 1, "place_Å": "-2.49 -2.49 0.00", "from_the_nearest_atom_with_the_most_spin_Å": 1.87, "neighbours": "3 Ge at 1.87 to 1.93 Å", "spin_on_each_atom": {"HSE06": 0.106, "DD-PBE0": 0.107, "r²SCAN": 0.106, "PBEsol": 0.101, "PBEsol on the mesh": 0.103}, "spin_in_its_sphere_in_HSE06": {"s": 0.018, "p": 0.07}, "isotropic_a_MHz": {"HSE06": -163, "DD-PBE0": -164, "r²SCAN": -160, "PBEsol": -148, "PBEsol on the mesh": -149}, "core's_part_of_a_in_HSE06_MHz": 9.26, "axial_b_MHz": {"HSE06": -15.8, "DD-PBE0": -15.8, "r²SCAN": -15.9, "PBEsol": -14.1, "PBEsol on the mesh": -14.5}, "principal_values_in_HSE06_MHz": [-195, -149, -146], "axis_of_b_in_HSE06": "0.71 0.71 0.00", "quadrupole_coupling_eQVzz/h_MHz": {"HSE06": 8.99, "DD-PBE0": 8.98, "r²SCAN": 8.85, "PBEsol": 8.8, "PBEsol on the mesh": 8.81}, "η_in_HSE06": 0.05}, {"nucleus": "¹⁷O", "count": 4, "place_Å": "-2.96 -0.27 1.42", "from_the_nearest_atom_with_the_most_spin_Å": 1.9, "neighbours": "3 Ge at 1.88 to 1.90 Å", "spin_on_each_atom": {"HSE06": 0.04, "DD-PBE0": 0.04, "r²SCAN": 0.04, "PBEsol": 0.039, "PBEsol on the mesh": 0.038}, "spin_in_its_sphere_in_HSE06": {"s": 0.005, "p": 0.024}, "isotropic_a_MHz": {"HSE06": -47.9, "DD-PBE0": -47.9, "r²SCAN": -48.4, "PBEsol": -45.7, "PBEsol on the mesh": -46.4}, "core's_part_of_a_in_HSE06_MHz": 3.33, "axial_b_MHz": {"HSE06": -5.21, "DD-PBE0": -5.26, "r²SCAN": -5.47, "PBEsol": -5.01, "PBEsol on the mesh": -4.76}, "principal_values_in_HSE06_MHz": [-58.3, -42.8, -42.5], "axis_of_b_in_HSE06": "0.89 -0.36 -0.28", "quadrupole_coupling_eQVzz/h_MHz": {"HSE06": 8.03, "DD-PBE0": 8.01, "r²SCAN": 7.85, "PBEsol": 7.79, "PBEsol on the mesh": 7.79}, "η_in_HSE06": 0.22}, {"nucleus": "⁷³Ge", "count": 1, "place_Å": "-3.86 -3.86 0.00", "from_the_nearest_atom_with_the_most_spin_Å": 3.41, "neighbours": "6 O at 1.88 to 1.93 Å", "spin_on_each_atom": {"HSE06": 0.02, "DD-PBE0": 0.02, "r²SCAN": 0.021, "PBEsol": 0.022, "PBEsol on the mesh": 0.021}, "spin_in_its_sphere_in_HSE06": {"s": 0.011, "p": 0.011, "d": 0.003}, "isotropic_a_MHz": {"HSE06": -39.4, "DD-PBE0": -39.1, "r²SCAN": -45.0, "PBEsol": -50.8, "PBEsol on the mesh": -48.3}, "axial_b_MHz": {"HSE06": -1.48, "DD-PBE0": -1.49, "r²SCAN": -1.46, "PBEsol": -1.33, "PBEsol on the mesh": -1.37}, "principal_values_in_HSE06_MHz": [-42.3, -37.9, -37.8], "axis_of_b_in_HSE06": "0.71 0.71 0.00", "quadrupole_coupling_eQVzz/h_MHz": {"HSE06": 17.4, "DD-PBE0": 17.4, "r²SCAN": 16.2, "PBEsol": 16.1, "PBEsol on the mesh": 16.0}, "η_in_HSE06": 0.58}, {"nucleus": "¹⁷O", "count": 2, "place_Å": "-0.78 -0.78 2.86", "from_the_nearest_atom_with_the_most_spin_Å": 1.88, "neighbours": "3 Ge at 1.88 to 1.90 Å", "spin_on_each_atom": {"HSE06": 0.026, "DD-PBE0": 0.026, "r²SCAN": 0.026, "PBEsol": 0.026, "PBEsol on the mesh": 0.027}, "spin_in_its_sphere_in_HSE06": {"s": 0.003, "p": 0.018}, "isotropic_a_MHz": {"HSE06": -25.1, "DD-PBE0": -25.1, "r²SCAN": -26.3, "PBEsol": -24.9, "PBEsol on the mesh": -24.5}, "core's_part_of_a_in_HSE06_MHz": 2.78, "axial_b_MHz": {"HSE06": -4.04, "DD-PBE0": -4.09, "r²SCAN": -4.09, "PBEsol": -3.82, "PBEsol on the mesh": -4.03}, "principal_values_in_HSE06_MHz": [-33.2, -21.1, -21.1], "axis_of_b_in_HSE06": "0.28 0.28 0.92", "quadrupole_coupling_eQVzz/h_MHz": {"HSE06": 8.36, "DD-PBE0": 8.35, "r²SCAN": 8.19, "PBEsol": 8.14, "PBEsol on the mesh": 8.15}, "η_in_HSE06": 0.06}, {"nucleus": "⁷³Ge", "count": 4, "place_Å": "-3.83 0.58 2.87", "from_the_nearest_atom_with_the_most_spin_Å": 3.42, "neighbours": "6 O at 1.87 to 1.91 Å", "spin_on_each_atom": {"HSE06": 0.004, "DD-PBE0": 0.004, "r²SCAN": 0.005, "PBEsol": 0.005, "PBEsol on the mesh": 0.006}, "spin_in_its_sphere_in_HSE06": {"s": 0.003, "p": 0.002, "d": 0.001}, "isotropic_a_MHz": {"HSE06": -11.2, "DD-PBE0": -11.1, "r²SCAN": -12.8, "PBEsol": -15.8, "PBEsol on the mesh": -16.3}, "axial_b_MHz": {"HSE06": -0.3, "DD-PBE0": -0.3, "r²SCAN": -0.29, "PBEsol": -0.28, "PBEsol on the mesh": -0.28}, "principal_values_in_HSE06_MHz": [-11.8, -10.9, -10.9], "axis_of_b_in_HSE06": "-0.38 0.55 0.74", "quadrupole_coupling_eQVzz/h_MHz": {"HSE06": 17.5, "DD-PBE0": 17.5, "r²SCAN": 16.2, "PBEsol": 15.9, "PBEsol on the mesh": 15.8}, "η_in_HSE06": 0.55}, {"nucleus": "¹⁷O", "count": 4, "place_Å": "1.37 -0.26 1.30", "from_the_nearest_atom_with_the_most_spin_Å": 3.37, "neighbours": "1 Si at 1.76 Å and 2 Ge at 1.91 to 1.98 Å", "spin_on_each_atom": {"HSE06": 0.013, "DD-PBE0": 0.014, "r²SCAN": 0.013, "PBEsol": 0.013, "PBEsol on the mesh": 0.013}, "spin_in_its_sphere_in_HSE06": {"s": 0.001, "p": 0.006}, "isotropic_a_MHz": {"HSE06": -6.74, "DD-PBE0": -6.72, "r²SCAN": -7.14, "PBEsol": -7.59, "PBEsol on the mesh": -6.94}, "core's_part_of_a_in_HSE06_MHz": 0.87, "axial_b_MHz": {"HSE06": -1.4, "DD-PBE0": -1.41, "r²SCAN": -1.6, "PBEsol": -1.23, "PBEsol on the mesh": -1.31}, "principal_values_in_HSE06_MHz": [-9.53, -5.35, -5.34], "axis_of_b_in_HSE06": "0.87 0.34 0.36", "quadrupole_coupling_eQVzz/h_MHz": {"HSE06": 6.57, "DD-PBE0": 6.56, "r²SCAN": 6.39, "PBEsol": 6.31, "PBEsol on the mesh": 6.31}, "η_in_HSE06": 0.2}], "agreement_between_methods": {"about": "Each is against HSE06. The overlap is 1 − Σ|s − s′|/Σ(|s| + |s′|) over all atoms, and is 1 where their spins are the same. The counts and the mean are over the shells above that have a principal value of 5 MHz or more in HSE06, and the mean is of the changes' sizes, in the principal value whose axis lies nearest to that of HSE06's largest. DD-PBE0 has nearly HSE06's share of exact exchange in this host, so their agreement is little test.", "DD-PBE0": {"overlap_of_the_atoms'_spins": 1.0, "shells_with_the_same_sign_of_a": "8 of 8", "same_strongest_shell": true, "mean_change_in_the_largest_principal_value_percent": 1}, "r²SCAN": {"overlap_of_the_atoms'_spins": 0.98, "shells_with_the_same_sign_of_a": "8 of 8", "same_strongest_shell": true, "mean_change_in_the_largest_principal_value_percent": 10}, "PBEsol": {"overlap_of_the_atoms'_spins": 0.92, "shells_with_the_same_sign_of_a": "8 of 8", "same_strongest_shell": true, "mean_change_in_the_largest_principal_value_percent": 22}}, "host_crystal": {"space_group": "P4_2/mnm", "primitive_cell_Å": ["0.0000 0.0000 2.8701", "4.4116 0.0000 0.0000", "0.0000 4.4116 0.0000"], "supercell_matrix": [[3, 0, 2], [-3, 2, 0], [-3, 0, 2]], "nearest_image_Å": 12.3}, "run_times": ["a rough start in PBEsol or PBEsol+U, an HSE06 relaxation, and the couplings in HSE06 and then in the three other methods, and in PBEsol on a mesh, in VASP (143 atoms): 11,158 s on 16 vCPUs (AMD EPYC)."]}